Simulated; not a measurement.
{"material": "amorphous SiO₂/largely crystalline HfO₂ with an oxide layer of 75% Pa and 25% V", "family": "dipole layers between amorphous silica and largely crystalline hafnia", "design": {"dopant": "V", "codopant": "Pa", "share": 75}, "added_cations_1e14_per_cm2": {"Pa": 5.44, "V": 1.81}, "method": "Learned potentials made this structure. NEP89 quenched the two films, and PET-MAD relaxed them, and then, with every mass set to 25 u, melted the middle of the stack at 5000 K, held it at 3200 K for 4.5 ps, cooled it to 1400 K in 9 ps and then to 100 K, and relaxed it. r²SCAN at 500 eV (PAW, Γ point, dipole correction) then relaxed it for up to 12 steps, towards 0.12 eV/Å. Atoms tagged 0 stayed where the potentials put them, and those tagged 2 moved as one body. The undoped stacks' and crystalline oxides' values were calculated beforehand in the DFT code, with the same PAW files. A threshold shift is the vacuum step of a blank, which is the same stack with a layer of HfO₂, less this stack's.", "check_against_measurements": "This method missed its check: for six elements, differences between mean shifts were 0.32 V off, where 0.25 was allowed and predicting no change gives 0.44. That supports a large change's direction, and not its size. The other quantities are unchecked. No measured shift was compared for Pa. No measured shift was compared for V.", "limits": "There is no silicon channel, gate metal or fixed charge, and the layer was put at the interface by hand. The potentials have no explicit long-range electrostatics. PET-MAD's energies favour large dipoles more than r²SCAN's do, so it probably exaggerates differences between layers. The slab's free faces can set its gap. The melt's height is fixed by an assumed volume for each oxide, which the added thickness mostly repeats.", "note": "This is one small glass. Its step scatters from glass to glass by 0.6 to 1.2 V, depending on the layer, so only the mean of many is a prediction. A state's shares are as the DFT code divides it among the atoms, and another division would give other shares.", "zero_of_the_shifts": "The blank only adds HfO₂ to HfO₂, which should shift nothing, yet its vacuum step lies 0.26 ± 0.05 V from that of the stack with no layer, for an unknown cause. So the zero of these shifts is unsure by about that much, and those from the blank were mostly more negative than the measured ones.", "threshold_shift_of_all_cells_V": {"mean": -0.267, "standard_error": 0.06, "cells": 127, "mean_from_the_stack_with_no_layer": -0.001}, "r2SCAN": {"vacuum_step_hafnia_less_silica_eV": 0.298, "slab_gap_eV": 2.066, "highest_filled_state_shares": {"Si": 0.0, "O": 0.95, "Hf": 0.04, "V": 0.0, "Pa": 0.01}, "lowest_empty_state_shares": {"Si": 0.01, "O": 0.25, "Hf": 0.01, "V": 0.69, "Pa": 0.05}, "threshold_shift_V": -0.694, "largest_force_left_eV_per_angstrom": 0.096, "dopants": {"Pa": {"effective_coordination_number": 5.54, "oxygen_bond_angstrom": 2.195, "share_of_its_oxygens_on_Si": 0.39, "share_of_its_oxygens_on_Hf": 0.61}, "V": {"effective_coordination_number": 3.62, "oxygen_bond_angstrom": 1.713, "share_of_its_oxygens_on_Si": 0.29, "share_of_its_oxygens_on_Hf": 0.29}}, "Si_O_Si_bridges": 40, "oxygens_on_one_Si": 16, "O_O_bonds": 0}, "structure_from_the_learned_potentials": {"cell_angstrom": [10.5, 10.5, 31.0], "elements": "Si O O Si Si Si Si O O Si Si O Si O O O O O O Si O O Si O O O O Si O Si O Si O O O O O O Si O O O Si O Si O Si Si O Si O Si Si O O Si O O O O O O O Si O Si O O O O O O O O O O Hf O O O O O O Hf Hf O Hf Hf Hf Hf O Hf O O Hf Hf Hf O O O O O O Hf Hf O O O O O O O Hf O O Hf O O O O O Hf O Hf O O O O O O O Hf O Hf O Hf Hf O O O Hf O Hf Hf O O V O O O O O O O Pa Pa O O V O O O O Pa Pa O Pa O O Pa O O", "tags": "1110011111001010100011011001101010001010101110000111001010011011011101011112112112111111121112112111212211211121221112212111221212211211211122111111111111111111111111111111", "positions_angstrom": [[7.248, 0.964, 12.697], [3.461, 2.595, 10.972], [3.547, 7.55, 10.795], [3.596, 3.694, 6.722], [5.059, 10.08, 8.542], [8.751, 4.449, 11.689], [5.094, 8.155, 16.431], [2.993, 5.234, 15.608], [5.748, 8.174, 14.938], [3.291, 6.088, 11.4], [6.963, 6.134, 8.31], [6.933, 4.547, 8.6], [9.167, 9.882, 10.976], [4.485, 0.013, 5.332], [7.804, 2.939, 18.302], [4.47, 0.942, 7.846], [1.282, 8.809, 14.056], [0.477, 1.61, 7.989], [4.698, 9.013, 7.394], [1.615, 8.083, 7.181], [3.118, 6.15, 13.016], [10.34, 5.856, 9.402], [4.222, 6.594, 6.675], [10.31, 4.104, 11.446], [4.273, 5.009, 10.648], [10.227, 4.294, 7.331], [6.672, 10.283, 8.709], [3.639, 9.105, 11.26], [8.34, 1.98, 13.374], [5.058, 1.201, 6.329], [7.882, 3.364, 10.91], [3.952, 9.093, 5.931], [10.019, 0.081, 9.814], [4.401, 7.62, 5.394], [2.312, 8.982, 5.972], [0.42, 6.954, 7.109], [1.772, 5.649, 11.066], [8.428, 6.353, 7.607], [4.272, 3.55, 9.871], [5.656, 6.439, 7.418], [8.658, 8.458, 10.439], [4.059, 3.789, 8.27], [1.056, 9.933, 12.872], [10.084, 9.638, 12.27], [7.15, 3.219, 9.479], [4.502, 2.638, 5.878], [7.608, 0.792, 7.81], [0.862, 3.185, 7.806], [8.03, 2.126, 8.681], [7.705, 7.27, 10.956], [7.278, 7.532, 12.506], [0.698, 4.809, 10.273], [9.959, 5.845, 7.848], [2.048, 3.235, 6.706], [7.905, 0.316, 11.387], [10.395, 0.1, 8.243], [6.715, 7.018, 9.674], [1.39, 3.783, 9.233], [3.802, 5.15, 6.074], [4.305, 9.849, 9.956], [2.167, 9.721, 11.689], [8.996, 0.065, 7.381], [10.06, 5.702, 15.491], [7.877, 3.266, 14.246], [0.916, 9.347, 7.982], [0.631, 8.778, 15.582], [5.673, 2.739, 9.846], [3.639, 0.973, 13.438], [6.688, 1.162, 6.494], [7.661, 6.076, 16.342], [2.917, 7.122, 7.59], [8.45, 5.852, 11.044], [3.592, 7.658, 22.054], [4.362, 2.761, 21.288], [7.867, 0.564, 16.343], [6.884, 0.203, 25.668], [9.338, 4.731, 17.067], [1.0, 8.723, 20.876], [8.814, 5.98, 24.028], [6.453, 8.472, 17.302], [2.045, 9.685, 18.639], [10.078, 3.939, 23.287], [5.076, 8.219, 19.881], [8.321, 1.582, 19.86], [2.474, 6.242, 17.552], [2.818, 4.406, 18.586], [3.076, 8.817, 20.218], [5.231, 6.74, 21.203], [0.376, 2.307, 22.263], [5.412, 5.78, 24.538], [9.274, 7.455, 21.764], [5.732, 2.233, 22.729], [2.679, 7.178, 19.192], [3.725, 9.371, 24.496], [5.924, 10.04, 20.806], [10.488, 5.867, 22.704], [7.751, 7.558, 23.322], [4.082, 10.263, 21.754], [8.738, 3.266, 15.609], [7.856, 7.826, 19.283], [6.796, 4.781, 25.512], [0.123, 5.459, 20.689], [0.516, 7.48, 23.792], [5.644, 9.822, 24.478], [0.926, 3.786, 19.304], [6.565, 8.378, 21.838], [7.558, 2.646, 23.578], [6.343, 6.011, 22.75], [5.863, 5.405, 19.571], [0.519, 5.609, 18.114], [2.136, 2.443, 23.413], [1.733, 3.439, 21.096], [2.888, 0.514, 23.24], [6.21, 7.85, 24.648], [0.913, 3.708, 14.29], [9.732, 7.019, 19.72], [3.873, 5.245, 21.056], [6.53, 0.235, 22.861], [4.77, 4.066, 23.515], [4.326, 10.416, 19.304], [3.658, 6.511, 25.04], [3.052, 4.053, 22.498], [10.145, 8.638, 18.556], [0.56, 0.053, 19.704], [8.693, 9.237, 23.939], [10.037, 0.771, 23.383], [9.611, 0.745, 18.421], [9.049, 2.367, 25.617], [8.556, 5.573, 18.727], [1.985, 5.606, 23.005], [4.605, 1.257, 24.064], [4.973, 9.952, 14.33], [1.714, 1.753, 18.936], [8.326, 0.895, 24.498], [5.112, 1.003, 15.922], [10.357, 9.354, 22.577], [8.45, 4.022, 24.713], [9.916, 2.702, 20.444], [1.414, 0.684, 21.514], [6.654, 1.692, 20.939], [2.608, 7.638, 23.796], [1.603, 9.57, 23.544], [4.471, 3.9, 19.613], [6.776, 6.564, 18.179], [3.968, 9.31, 16.24], [6.806, 10.406, 13.8], [4.218, 2.252, 12.582], [2.458, 1.908, 16.126], [4.607, 6.812, 17.191], [0.63, 10.276, 16.211], [7.09, 0.071, 19.048], [0.917, 0.868, 13.63], [0.144, 3.193, 17.338], [10.009, 6.725, 13.247], [0.53, 1.935, 15.454], [3.29, 0.739, 17.721], [4.025, 3.564, 13.627], [9.49, 8.43, 15.533], [4.716, 4.546, 15.127], [5.897, 1.843, 12.32], [6.352, 3.19, 14.698], [9.327, 10.49, 20.92], [1.486, 7.512, 16.179], [1.316, 5.772, 14.19], [6.49, 2.157, 16.884], [8.28, 4.551, 13.279], [8.285, 6.925, 14.351], [4.836, 2.297, 18.382], [5.29, 4.212, 16.702], [8.454, 9.56, 17.628], [4.558, 9.202, 12.555], [5.617, 5.689, 14.491]]}, "structure_after_r2SCAN": {"cell_angstrom": [10.5, 10.5, 31.0], "elements": "Si O O Si Si Si Si O O Si Si O Si O O O O O O Si O O Si O O O O Si O Si O Si O O O O O O Si O O O Si O Si O Si Si O Si O Si Si O O Si O O O O O O O Si O Si O O O O O O O O O O Hf O O O O O O Hf Hf O Hf Hf Hf Hf O Hf O O Hf Hf Hf O O O O O O Hf Hf O O O O O O O Hf O O Hf O O O O O Hf O Hf O O O O O O O Hf O Hf O Hf Hf O O O Hf O Hf Hf O O V O O O O O O O Pa Pa O O V O O O O Pa Pa O Pa O O Pa O O", "tags": "1110011111001010100011011001101010001010101110000111001010011011011101011112112112111111121112112111212211211121221112212111221212211211211122111111111111111111111111111111", "positions_angstrom": [[7.455, 0.933, 12.596], [3.545, 2.582, 11.01], [3.568, 7.51, 10.742], [3.596, 3.694, 6.722], [5.059, 10.08, 8.542], [8.814, 4.412, 11.633], [5.641, 8.002, 16.316], [3.445, 5.118, 15.519], [6.287, 8.064, 14.811], [3.394, 6.044, 11.366], [6.963, 6.134, 8.31], [6.933, 4.547, 8.6], [9.308, 9.8, 10.947], [4.485, 0.013, 5.332], [8.386, 2.873, 18.131], [4.47, 0.942, 7.846], [1.505, 8.668, 13.92], [0.477, 1.61, 7.989], [4.698, 9.013, 7.394], [1.615, 8.083, 7.181], [3.376, 6.075, 12.982], [10.44, 5.89, 9.389], [4.222, 6.594, 6.675], [10.357, 4.046, 11.382], [4.358, 4.99, 10.581], [10.227, 4.294, 7.331], [6.672, 10.283, 8.709], [3.743, 9.042, 11.253], [8.624, 1.931, 13.16], [5.058, 1.201, 6.329], [7.876, 3.359, 10.896], [3.952, 9.093, 5.931], [10.119, 0.086, 9.822], [4.401, 7.62, 5.394], [2.312, 8.982, 5.972], [0.42, 6.954, 7.109], [1.85, 5.564, 11.157], [8.428, 6.353, 7.607], [4.303, 3.516, 9.857], [5.656, 6.439, 7.418], [8.854, 8.372, 10.371], [4.059, 3.789, 8.27], [1.21, 9.865, 12.829], [10.221, 9.601, 12.252], [7.152, 3.214, 9.466], [4.502, 2.638, 5.878], [7.608, 0.792, 7.81], [0.862, 3.185, 7.806], [8.03, 2.126, 8.681], [7.836, 7.243, 10.91], [7.49, 7.493, 12.471], [0.756, 4.823, 10.276], [9.959, 5.845, 7.848], [2.048, 3.235, 6.706], [8.003, 0.186, 11.298], [10.395, 0.1, 8.243], [6.78, 7.038, 9.67], [1.39, 3.783, 9.233], [3.802, 5.15, 6.074], [4.373, 9.828, 9.971], [2.298, 9.711, 11.635], [8.996, 0.065, 7.381], [10.438, 5.531, 15.412], [8.256, 3.146, 14.162], [0.916, 9.347, 7.982], [0.993, 8.594, 15.486], [5.687, 2.687, 9.788], [3.955, 0.88, 13.443], [6.688, 1.162, 6.494], [8.075, 5.894, 16.357], [2.917, 7.122, 7.59], [8.515, 5.794, 10.956], [4.219, 7.47, 21.881], [5.026, 2.574, 21.125], [8.472, 0.508, 16.2], [7.544, -0.044, 25.514], [9.754, 4.604, 17.066], [1.55, 8.472, 20.671], [9.474, 5.733, 23.874], [7.008, 8.375, 17.149], [2.696, 9.52, 18.513], [10.738, 3.692, 23.132], [5.774, 7.94, 19.685], [8.942, 1.489, 19.693], [2.988, 6.087, 17.428], [3.352, 4.277, 18.45], [3.748, 8.633, 20.058], [5.844, 6.518, 21.099], [1.029, 2.063, 22.126], [6.072, 5.533, 24.383], [9.912, 7.236, 21.627], [6.384, 2.013, 22.586], [3.296, 7.007, 19.052], [4.385, 9.124, 24.342], [6.608, 9.836, 20.65], [11.147, 5.623, 22.563], [8.411, 7.311, 23.167], [4.772, 10.03, 21.597], [9.194, 3.128, 15.473], [8.537, 7.851, 19.108], [7.456, 4.534, 25.357], [0.789, 5.299, 20.523], [1.176, 7.234, 23.638], [6.304, 9.575, 24.323], [1.488, 3.686, 19.233], [7.193, 8.144, 21.689], [8.218, 2.399, 23.424], [6.982, 5.77, 22.591], [6.45, 5.219, 19.446], [1.028, 5.53, 17.993], [2.796, 2.196, 23.258], [2.382, 3.206, 20.94], [3.548, 0.268, 23.086], [6.87, 7.604, 24.494], [1.373, 3.587, 14.301], [10.417, 6.95, 19.6], [4.465, 5.046, 20.924], [7.19, -0.012, 22.706], [5.43, 3.82, 23.36], [4.989, 10.154, 19.146], [4.318, 6.264, 24.885], [3.703, 3.802, 22.366], [10.803, 8.547, 18.37], [1.144, -0.156, 19.541], [9.353, 8.99, 23.785], [10.697, 0.524, 23.229], [10.209, 0.633, 18.272], [9.709, 2.12, 25.463], [9.088, 5.53, 18.714], [2.645, 5.359, 22.851], [5.265, 1.01, 23.91], [5.263, 9.831, 14.269], [2.28, 1.551, 18.796], [8.986, 0.649, 24.344], [5.546, 0.812, 15.947], [11.017, 9.113, 22.447], [9.111, 3.776, 24.558], [10.515, 2.567, 20.35], [2.058, 0.417, 21.352], [7.315, 1.48, 20.813], [3.268, 7.392, 23.641], [2.263, 9.323, 23.39], [5.034, 3.765, 19.474], [7.301, 6.545, 18.181], [4.441, 9.089, 16.118], [7.043, 10.416, 13.744], [4.44, 2.179, 12.544], [2.826, 1.699, 16.047], [5.167, 6.659, 17.061], [1.043, 10.071, 16.133], [7.684, 0.022, 18.822], [1.142, 0.771, 13.629], [0.626, 3.106, 17.299], [10.138, 6.635, 13.235], [0.903, 1.79, 15.506], [3.855, 0.594, 17.653], [4.433, 3.489, 13.592], [9.85, 8.25, 15.52], [5.131, 4.438, 15.101], [6.098, 1.788, 12.209], [6.755, 2.993, 14.682], [9.93, 10.348, 20.747], [1.899, 7.313, 15.98], [1.608, 5.625, 14.155], [7.017, 1.998, 16.771], [8.466, 4.499, 13.247], [8.479, 6.827, 14.322], [5.406, 2.098, 18.288], [5.694, 4.013, 16.646], [9.053, 9.451, 17.494], [4.688, 9.058, 12.543], [6.104, 5.55, 14.455]]}, "run_times": ["melt and quench of 2 cells with the learned potential PET-MAD, 64 runs (172 atoms): 1,989 to 6,439 s each on 4 vCPUs (AMD EPYC, Intel Xeon).", "r²SCAN relaxation, 128 runs (172 atoms): 423 to 2,079 s each on 16 vCPUs (AMD EPYC, Intel Xeon).", "HSE06 single point, 4 runs (172 atoms): 623 to 1,666 s each on 16 vCPUs (AMD EPYC, Intel Xeon)."]}